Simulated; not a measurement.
{"reaction": "Ru(MeCp)(dmpd) + NH3 → Ru(MeCp)(NH2) + Hdmpd", "what": "Exchange of dmpd in (2,4-dimethylpentadienyl)(methylcyclopentadienyl)ruthenium with NH3, in the gas", "ligands": {"MeCp": "methylcyclopentadienyl", "dmpd": "2,4-dimethylpentadienyl", "NH2": "amido"}, "about": "Each species is calculated as one uncharged molecule in vacuum, in its lowest form found, whatever its form in a real solid, liquid or vapour. Molecules are chosen to fill series, and some have never been made.", "series": ["Exchange of dmpd in Ru(dmpd)Z with NH3, in the gas"], "method": {"program": "The DFT code, in Gaussian basis sets, with all electrons and scalar relativity (X2C).", "structures": "Shapes, conformers and spins were searched with the learned potential OrbMol-v2. The lowest few of each spin were then relaxed in PBE0-D3(BJ), which also gave the harmonic vibrations. That used x2c-TZVPPall on C and H, and the energies' basis on other atoms.", "energies": "Single points on those structures, each with a search for lower electronic states, in x2c-TZVPPall (quadruple zeta from K on) with added diffuse functions, and with no counterpoise correction. Open shells are unrestricted, and so is a singlet where that lowers it. Each species has the spin that is lowest in ωB97M-V, which is the main method. ωB97M(2) is a double hybrid. Its second-order term can fail badly for a partly filled d shell, above all in the first row.", "CCSD(T)": "On restricted Hartree–Fock orbitals, in x2c-TZVPPall, plus MP2's change on going to x2c-QZVPPall with added diffuse functions. Hf to Hg instead have cc-pwCVTZ-PP and cc-pwCVQZ-PP, with core potentials. The valence is correlated, with any shells just under it, and the rest is frozen. It isn't extrapolated to a complete basis.", "thermal_terms": "An ideal gas at 1 bar, of rigid rotors with PBE0-D3(BJ)'s unscaled harmonic vibrations. The entropy of modes under about 100 cm⁻¹ is damped by Grimme's formula. Only one conformer counts, so entropies and free energies of floppy molecules are rough. All the methods share these terms, and the spin–orbit shift.", "charges_and_bond_orders": "Intrinsic charges and spin populations come from the DFT code's own form of intrinsic atomic orbitals, and bond orders are Wiberg–Mayer indices in similar orbitals.", "spin_orbit_coupling": "Its shift is that of self-consistent two-component PBE0, in a triple-zeta basis with spin–orbit core potentials on heavy atoms. A light degenerate radical has its first-order lowering instead, and a free F, Cl or Br atom has its hydride's shift plus that lowering (an atom's from the DFT code's built-in PBE atom)."}, "check_against_measurements": "This reaction counts as unchecked, as the check had too few cases like it. On 30 measured exchange enthalpies (nearly all the mean, per ligand, of replacing all of a centre's halides, methyls or hydrides with HF or water), ωB97M-V is off by a mean of 5 kJ/mol (11%), and passes the marks that were set beforehand.", "check_of_the_search": "Of 139 random reactions that were searched again, with 2.5 times the effort and other random starts, 0 of 263 species and 2 of 32 saddles came out over 4 kJ/mol lower. The largest fall in a barrier was 41 kJ/mol (13%). The reaction enthalpies moved by a mean of 0.1 kJ/mol (0.04%). That leaves out 1 whose repeat hadn't ended.", "products_less_reactants": {"enthalpy_at_298_K_kJ_per_mol": {"ωB97M-V": 211.1, "PBE0-D3(BJ)": 213.7, "r²SCAN-D4": 210.6, "ωB97M(2)": 241.7, "CCSD(T)": 227.7}, "agreement": "The 5 values agree on its sign. They span 31 kJ/mol, or 15% of ωB97M-V's.", "its_parts_kJ_per_mol": {"ωB97M-V electronic energy": 215.1, "spin–orbit shift": -0.4, "PBE0-D3(BJ) zero-point energy": -3.7, "heating to 298 K": 0.0}, "PBE0-D3(BJ)_entropy_at_298_K_J_per_mol_K": 71, "ωB97M-V_Gibbs_energy_at_1_bar_kJ_per_mol": {"298 K": 190, "500 K": 176, "700 K": 163}, "D3(BJ)_dispersion's_part_of_PBE0's_value_kJ_per_mol": 22.4}, "barrier": {"path": "One step, in the reactant's spin, in which one molecule of the co-reactant binds to the centre, and passes a hydrogen to the leaving ligand's donor atom. No other mechanism was searched, and one may be faster. Any complex of the two reactants isn't calculated here. Where a Lewis acid meets a base such as NH3 or H2O, the barrier from their complex can be higher by 100 kJ/mol or more.", "search": "It's the lowest found in 24 tries with the learned potential OrbMol-v2, refined in PBE0-D3(BJ). Only the potential's own saddle, which lies close by, was followed downhill to both sides.", "check_against_measurements": "This kind of step is unchecked, as the check had no such case. A check on 9 measured activation energies (of β-hydride elimination from alkyls of B, Al and Ga, and of the decay of SiH4, Si2H6 and GeH4) missed its marks, as only 5 gave a saddle in PBE0. With ωB97M-V added for such saddles, 9 of the same cases give one, and ωB97M-V is off by a mean of 10 kJ/mol (6.3%), and most on Si2H6, whose saddle lies under its products. Its changes between like molecules are 83% off, and too few are clear for a verdict.", "notes": ["In enthalpy the saddle lies below the separate products, so parting those takes more than this barrier."], "from_the_separate_reactants_to_the_saddle_without_tunnelling": {"enthalpy_at_298_K_kJ_per_mol": {"ωB97M-V": 107.4, "PBE0-D3(BJ)": 85.2, "r²SCAN-D4": 66.9, "ωB97M(2)": 104.7, "CCSD(T)": 103.2}, "agreement": "The 5 values agree on its sign. They span 41 kJ/mol, or 38% of ωB97M-V's.", "its_parts_kJ_per_mol": {"ωB97M-V electronic energy": 116.2, "spin–orbit shift": -0.1, "PBE0-D3(BJ) zero-point energy": -3.6, "heating to 298 K": -5.1}, "PBE0-D3(BJ)_entropy_at_298_K_J_per_mol_K": -165, "ωB97M-V_Gibbs_energy_at_1_bar_kJ_per_mol": {"298 K": 157, "500 K": 191, "700 K": 224}, "D3(BJ)_dispersion's_part_of_PBE0's_value_kJ_per_mol": -13.7}, "saddle_in_PBE0-D3(BJ)": {"imaginary_wavenumber_cm⁻¹": 956, "breaking": [{"bond": "N–H", "length_Å": 1.439, "order": 0.35}, {"bond": "Ru–C", "length_Å": 3.454, "order": 0.06}], "forming": [{"bond": "C–H", "length_Å": 1.275, "order": 0.54}, {"bond": "Ru–N", "length_Å": 2.068, "order": 0.57}], "moving_hydrogen's_intrinsic_charge_e": 0.23, "centre's_intrinsic_charge_e": 0.71, "atoms_Å": "Ru 0.000 0.000 0.000; C 0.563 -1.970 -0.639; C 0.386 -2.043 0.783; C 1.426 -2.439 1.772; C -0.954 -1.714 1.076; C -1.628 -1.438 -0.151; C -0.697 -1.612 -1.211; H 1.465 -2.219 -1.176; H 1.251 -1.971 2.742; H 1.414 -3.522 1.920; H 2.424 -2.165 1.430; H -1.385 -1.669 2.065; H -2.669 -1.173 -0.254; H -0.903 -1.506 -2.265; C 0.681 3.116 1.326; C -0.592 2.480 1.377; C -1.214 2.354 2.737; C -1.273 1.873 0.320; C -0.901 1.612 -1.044; C -2.004 1.393 -2.036; C 0.455 1.523 -1.450; H 0.931 3.696 2.210; H 0.930 3.632 0.402; H -2.082 1.695 2.735; H -1.518 3.337 3.105; H -0.487 1.961 3.452; H -2.297 1.588 0.546; H -1.675 0.758 -2.860; H -2.887 0.944 -1.577; H -2.308 2.354 -2.465; H 0.628 1.240 -2.483; H 1.217 2.170 -1.037; N 1.727 0.717 0.882; H 1.396 2.062 1.274; H 2.054 0.155 1.661; H 2.505 0.787 0.236"}}, "rates": {"method": "Transition-state theory for this one path, with no tunnelling or recrossing, for a free precursor molecule in 100 Pa of the co-reactant. It's capped where the step or its reverse would outrun the collisions of hard spheres 5 Å across. Where the two bind by over about 90 kJ/mol, most of the precursor can be held as their complex, and reacts more slowly than this. It's the forward rate alone, in the high-pressure limit, so a small molecule at a reactor's pressure can be far slower, and a surface far faster. The rates aren't checked against measurements, and an error of 10 kJ/mol changes one 8-fold at 300 °C. The methods share their entropies, whose error can be tenfold too, and isn't in the spread.", "200 °C": {"log10_of_the_rate_per_s": {"ωB97M-V": -13.0, "PBE0-D3(BJ)": -13.3, "r²SCAN-D4": -12.9, "ωB97M(2)": -16.4, "CCSD(T)": -14.8}, "spread_across_methods_in_powers_of_ten": 3.4, "in_ωB97M-V": {"set_by": "the products' parting", "ΔH_kJ_per_mol": 211, "log10_of_the_prefactor_of_exp(−ΔH/RT)_per_s": 10.3}}, "300 °C": {"log10_of_the_rate_per_s": {"ωB97M-V": -9.0, "PBE0-D3(BJ)": -9.2, "r²SCAN-D4": -8.9, "ωB97M(2)": -11.8, "CCSD(T)": -10.5}, "spread_across_methods_in_powers_of_ten": 2.8, "in_ωB97M-V": {"set_by": "the products' parting", "ΔH_kJ_per_mol": 211, "log10_of_the_prefactor_of_exp(−ΔH/RT)_per_s": 10.3}}, "400 °C": {"log10_of_the_rate_per_s": {"ωB97M-V": -6.9, "PBE0-D3(BJ)": -6.4, "r²SCAN-D4": -6.1, "ωB97M(2)": -8.5, "CCSD(T)": -7.4}, "spread_across_methods_in_powers_of_ten": 2.4, "in_ωB97M-V": {"set_by": "the saddle", "ΔH_kJ_per_mol": 109, "log10_of_the_prefactor_of_exp(−ΔH/RT)_per_s": 1.6}}}, "species": [{"species": "Ru(MeCp)(dmpd)", "name": "(2,4-dimethylpentadienyl)(methylcyclopentadienyl)ruthenium", "formula": "C13H18Ru", "spin": "singlet", "spins_tried": ["singlet", "triplet", "quintet"], "starts_relaxed": {"by the learned potential": 46, "by DFT, until clearly higher": 8}, "in_PBE0-D3(BJ)": {"bonds_to_the_centre": [{"ligand": "MeCp", "count": 1, "binds": "by 5 of its 5 possible donor atoms", "distances_Å": {"Ru–C": [2.165, 2.178, 2.202, 2.228, 2.233]}, "sum_of_those_bonds'_orders": 1.51, "ligand's_intrinsic_charge_e": -0.29}, {"ligand": "dmpd", "count": 1, "binds": "by 5 of its 5 possible donor atoms", "distances_Å": {"Ru–C": [2.147, 2.148, 2.153, 2.153, 2.172]}, "sum_of_those_bonds'_orders": 2.09, "ligand's_intrinsic_charge_e": -0.37}], "angles_degrees": {"MeCp–Ru–dmpd": [174]}, "centre's_charge_e": {"intrinsic": 0.66, "Bader": 0.68}, "dipole_moment_D": 1.22, "highest_filled_level_eV": -5.68, "orbital_gap_eV": 5.47, "zero_point_energy_kJ_per_mol": 718.9, "entropy_at_298_K_J_per_mol_K": 494, "strongest_harmonic_infrared_bands_[cm⁻¹,km/mol]": [[824, 33], [3039, 71], [3047, 33], [3107, 35], [3131, 86]], "atoms_Å": "Ru 0.000 0.000 0.000; C -1.051 -1.895 -0.540; C 0.285 -1.929 -1.022; C 0.705 -2.120 -2.438; C 1.154 -1.828 0.109; C 0.338 -1.732 1.277; C -1.021 -1.776 0.874; H -1.938 -1.945 -1.155; H 1.666 -1.642 -2.629; H 0.806 -3.183 -2.669; H -0.027 -1.699 -3.128; H 2.231 -1.866 0.081; H 0.696 -1.647 2.292; H -1.879 -1.722 1.526; C 0.966 1.517 1.184; C -0.441 1.739 1.180; C -1.222 1.721 2.461; C -1.164 1.834 -0.042; C -0.654 1.547 -1.339; C -1.640 1.351 -2.455; C 0.733 1.304 -1.548; H 1.380 1.228 2.146; H 1.638 2.131 0.603; H -2.249 1.382 2.312; H -1.254 2.724 2.897; H -0.744 1.066 3.190; H -2.244 1.900 0.044; H -1.278 0.597 -3.155; H -2.620 1.042 -2.088; H -1.764 2.282 -3.016; H 0.979 0.866 -2.512; H 1.489 1.987 -1.190"}}, {"species": "NH3", "name": "ammonia", "formula": "H3N", "smiles": "N", "spin": "singlet"}, {"species": "Ru(MeCp)(NH2)", "name": "amido(methylcyclopentadienyl)ruthenium", "formula": "C6H9NRu", "spin": "singlet", "spins_tried": ["singlet", "triplet", "quintet"], "starts_relaxed": {"by the learned potential": 46, "by DFT, until clearly higher": 9}, "in_PBE0-D3(BJ)": {"bonds_to_the_centre": [{"ligand": "MeCp", "count": 1, "binds": "by 5 of its 5 possible donor atoms", "distances_Å": {"Ru–C": [2.067, 2.094, 2.099, 2.175, 2.178]}, "sum_of_those_bonds'_orders": 2.31, "ligand's_intrinsic_charge_e": -0.19}, {"ligand": "NH2", "count": 1, "distances_Å": {"Ru–N": 1.905}, "bond_order": 0.9, "relaxed_force_constant_N_per_m": 319, "ligand's_intrinsic_charge_e": -0.37}], "angles_degrees": {"MeCp–Ru–N": [149]}, "centre's_charge_e": {"intrinsic": 0.56, "Bader": 0.7}, "dipole_moment_D": 0.09, "highest_filled_level_eV": -5.43, "orbital_gap_eV": 4.22, "zero_point_energy_kJ_per_mol": 360.9, "entropy_at_298_K_J_per_mol_K": 379, "strongest_harmonic_infrared_bands_[cm⁻¹,km/mol]": [[364, 81], [465, 32], [589, 77], [702, 34], [843, 33]], "atoms_Å": "Ru 0.000 0.000 0.000; C -0.096 -1.993 0.634; C 0.060 -1.907 -0.796; C -0.854 -2.467 -1.826; C 1.326 -1.260 -1.028; C 1.931 -0.982 0.229; C 1.058 -1.431 1.250; H -0.940 -2.427 1.148; H -0.588 -3.503 -2.058; H -1.887 -2.457 -1.477; H -0.799 -1.891 -2.750; H 1.749 -1.038 -1.996; H 2.868 -0.469 0.379; H 1.218 -1.322 2.312; N -1.432 1.038 -0.710; H -2.172 0.852 -1.370; H -1.521 1.997 -0.385"}}, {"species": "Hdmpd", "name": "2,4-dimethyl-1,3-pentadiene", "formula": "C7H12", "smiles": "C=C(C)C=C(C)C", "spin": "singlet"}], "run_times": ["search over shapes, conformers and spins, with the learned potential OrbMol-v2, 4 runs (4 to 32 atoms): 11 to 265 s each on 4 vCPUs (AMD EPYC).", "PBE0-D3(BJ) relaxations and vibrations, in the DFT code (32 atoms): 1,145 s on 16 vCPUs (AMD EPYC).", "single points in four functionals, with PBE0's charges and bond orders, in the DFT code, 2 runs (32 to 36 atoms): 287 to 549 s each on 16 vCPUs (AMD EPYC).", "PBE0-D3(BJ) relaxations and vibrations, in the DFT code (4 atoms): 7 s on 4 vCPUs (AMD EPYC).", "single points in four functionals, with PBE0's charges and bond orders, in the DFT code (4 atoms): 15 s on 4 vCPUs (AMD EPYC).", "PBE0-D3(BJ) relaxations and vibrations, in the DFT code, 2 runs (17 to 19 atoms): 32 to 1,253 s each on 8 vCPUs (AMD EPYC).", "single points in four functionals, with PBE0's charges and bond orders, in the DFT code, 2 runs (17 to 19 atoms): 45 to 1,087 s each on 8 vCPUs (AMD EPYC, Intel Xeon).", "PBE0 single points without and with spin–orbit coupling, in the DFT code, 2 runs (32 to 36 atoms): 32 to 49 s each on 16 vCPUs (AMD EPYC).", "CCSD(T) in a triple-zeta basis, and MP2 in a quadruple-zeta one, in the DFT code (32 atoms): 120 s on one H200.", "PBE0 single points without and with spin–orbit coupling, in the DFT code, 2 runs (4 to 19 atoms): 3 to 7 s each on 4 vCPUs (AMD EPYC).", "CCSD(T) in a triple-zeta basis, and MP2 in a quadruple-zeta one, in the DFT code (4 atoms): 3 s on 4 vCPUs (AMD EPYC).", "PBE0 single points without and with spin–orbit coupling, in the DFT code (17 atoms): 26 s on 8 vCPUs (AMD EPYC).", "CCSD(T) in a triple-zeta basis, and MP2 in a quadruple-zeta one, in the DFT code, 2 runs (17 to 19 atoms): 115 to 361 s each on 16 vCPUs (AMD EPYC).", "search for the saddle point, with the learned potential OrbMol-v2 (36 atoms): 948 s on 4 vCPUs (AMD EPYC).", "PBE0-D3(BJ) saddle search and vibrations, in the DFT code (36 atoms): 450 s on 16 vCPUs (AMD EPYC).", "CCSD(T) in a triple-zeta basis, and MP2 in a quadruple-zeta one, in the DFT code (36 atoms): 254 s on one H100."]}